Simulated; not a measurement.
{"formula": "La3MnSe6", "space_group": "Cmc2_1", "property": "electric field gradients and quadrupole couplings", "method": {"name": "r²SCAN+rVV10", "program": "dft", "known_error": "In our tests on 74 crystals, none a known magnet or with a U, 83 quadrupole couplings lay typically 10% from the measured ones, but small ones can be far off, and in four salts with nearly degenerate d orbitals Fe's Mössbauer splittings were mostly 1.6 to 3 times too large."}, "notes": ["The gradients are for atoms at rest. Vzz is the tensor's principal value of largest size. A coupling is the size of eQVzz/h, for the isotope's tabulated quadrupole moment Q (Stone, IAEA, INDC(NDS)-0833, 2021). A site's number counts its element's sites in the structure's order.", "The gradients are those of the magnetic state, whose order, uneven filling of the orbitals or slight distortion can give a site a gradient or an asymmetry that the structure's symmetry forbids. Where it makes a site's atoms differ, the largest is given. An NQR line leaves out the hyperfine field of that order, which would split it.", "The remaining notes are on the crystal's structure and ground state.", "Without a U, r²SCAN+rVV10 can turn an insulating sulfide or selenide with moments into a metal, as r²SCAN did GaV₄S₈ in our tests, though most such metals had no gap in HSE06 either.", "r²SCAN+rVV10 can give a metal moments that are too large, or that the real one lacks, and can choose the wrong order."], "caution": "Some of these results are doubtful; see the notes after them.", "structure": {"cell": {"a": 11.627, "b": 14.097, "c": 7.106}, "sites": [["La", "4a", 0, 0.1037, 0], ["La", "8b", 0.1834, 0.4, 0.0846], ["Mn", "4a", 0, 0.3036, 0.6255], ["Se", "4a", 0, 0.2803, 0.2813], ["Se", "4a", 0, 0.4615, 0.7789], ["Se", "8b", 0.1606, 0.0276, 0.2935], ["Se", "8b", 0.1663, 0.24, 0.7916]], "relaxed_in": "r²SCAN+rVV10", "starting_structure": "a calculated one from the Alexandria database"}, "values": {"sites": {"La1": {"Vzz_1e21_V_per_m2": 3.14, "asymmetry": 0.81, "isotope": "139La", "quadrupole_coupling_size_MHz": 15.6, "highest_NQR_line_MHz": 3.11}, "La2": {"Vzz_1e21_V_per_m2": -6.15, "asymmetry": 0.79, "isotope": "139La", "quadrupole_coupling_size_MHz": 30.7, "highest_NQR_line_MHz": 6.13}, "Mn": {"Vzz_1e21_V_per_m2": -3.4, "asymmetry": 0.74, "Vzz_axis": "along c (towards a neighbouring Se)", "isotope": "55Mn", "quadrupole_coupling_size_MHz": 27.1, "highest_NQR_line_MHz": 7.5}, "Se1": {"Vzz_1e21_V_per_m2": -3.68, "asymmetry": 0.45}, "Se2": {"Vzz_1e21_V_per_m2": 11.6, "asymmetry": 0.02}, "Se3": {"Vzz_1e21_V_per_m2": -2.61, "asymmetry": 0.4}, "Se4": {"Vzz_1e21_V_per_m2": 7.95, "asymmetry": 0.47}}}, "ground_state": {"method": "r²SCAN+rVV10", "program": "dft", "energy_above_hull_meV_per_atom": 112, "magnetic_order": "ferromagnetic"}, "notes_on_the_results": {"notes": ["By Löwdin's projections, Mn's d orbitals hold 5.37 electrons, and dxy + dx²−y² − (dxz + dyz)/2 − dz² is −0.06, with z along the axis of Vzz. These counts move charge from anions to cations, so they compare only between sites with like neighbours, and to about 0.03 electron. A positive imbalance makes Vzz more positive, but uneven p orbitals, which aren't counted, often outweigh it.", "At La1, La2, Se1, Se2, Se3 and Se4, a coarser mesh of k-points may change the gradient by up to a quarter, or by 0.04 × 10²¹ V/m² where it is small.", "Where the asymmetry is near 1, Vzz's sign and axis say little."]}, "run_times": {"this_property": ["r²SCAN+rVV10 single point with electric field gradients, 2 runs (20 atoms, spin-polarised): 2.8 min (180 k-points) and 4.8 min (336 k-points) on 16 vCPUs (AMD EPYC).", "r²SCAN+rVV10 single point (20 atoms, 256 k-points, spin-polarised): 4.7 min on 16 vCPUs (AMD EPYC).", "Together these used 3.3 vCPU-hours."]}}